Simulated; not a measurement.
{"formula": "NbW3Mo6", "space_group": "P2_1/m", "property": "electric field gradients and quadrupole couplings", "method": {"name": "r²SCAN", "program": "dft", "known_error": "In our tests on 74 crystals, 83 quadrupole couplings of various elements lay typically 10% from the measured ones, and within 25% four times in five, though small ones can be far off."}, "notes": ["The gradients are for atoms at rest. Vzz is the tensor's principal value of largest size. A coupling is the size of eQVzz/h, for the isotope's tabulated quadrupole moment Q (Stone, IAEA, INDC(NDS)-0833, 2021). A site's number counts its element's sites in the structure's order.", "Spin–orbit coupling is left out, which can move the gradients at and beside W. In our tests it moved some heavy elements' by next to nothing, and Bi's in Bi₂Se₃ by over half.", "We haven't compared a gradient at W2 and W3 with measurement, so the known error doesn't cover it."], "caution": "Some of these results are doubtful; see the notes after them.", "values": {"sites": {"Nb": {"Vzz_1e21_V_per_m2": 0.85, "asymmetry": 0.1, "Vzz_axis": "at 53° to its shortest bond (to Mo)", "isotope": "93Nb", "quadrupole_coupling_size_MHz": 6.56, "highest_NQR_line_MHz": 1.09}, "W1": {"Vzz_1e21_V_per_m2": null}, "W2": {"Vzz_1e21_V_per_m2": -3.57, "asymmetry": 0.23}, "W3": {"Vzz_1e21_V_per_m2": -3.33, "asymmetry": 0.15}, "Mo1": {"Vzz_1e21_V_per_m2": 0.57, "asymmetry": 0.88, "isotope": "95Mo", "quadrupole_coupling_size_MHz": 0.304, "highest_NQR_line_MHz": 0.082}, "Mo2": {"Vzz_1e21_V_per_m2": 0.71, "asymmetry": 0.54, "isotope": "95Mo", "quadrupole_coupling_size_MHz": 0.378, "highest_NQR_line_MHz": 0.108}, "Mo3": {"Vzz_1e21_V_per_m2": -0.62, "asymmetry": 0.72, "isotope": "95Mo", "quadrupole_coupling_size_MHz": 0.331, "highest_NQR_line_MHz": 0.092}, "Mo4": {"Vzz_1e21_V_per_m2": -0.53, "asymmetry": 0.02, "isotope": "95Mo", "quadrupole_coupling_size_MHz": 0.281, "highest_NQR_line_MHz": 0.084}, "Mo5": {"Vzz_1e21_V_per_m2": 1.3, "asymmetry": 0.04, "isotope": "95Mo", "quadrupole_coupling_size_MHz": 0.69, "highest_NQR_line_MHz": 0.207}, "Mo6": {"Vzz_1e21_V_per_m2": 1.13, "asymmetry": 0.24, "isotope": "95Mo", "quadrupole_coupling_size_MHz": 0.602, "highest_NQR_line_MHz": 0.179}}}, "structure": {"cell": {"a": 7.766, "b": 4.48, "c": 9.511, "beta": 105.79}, "sites": [["Nb", "2e", 0.0502, 0.25, 0.3988], ["W", "2e", 0.2509, 0.25, 0.9987], ["W", "2e", 0.4505, 0.25, 0.6], ["W", "2e", 0.6487, 0.25, 0.2], ["Mo", "2e", 0.1531, 0.25, 0.7037], ["Mo", "2e", 0.3506, 0.25, 0.2973], ["Mo", "2e", 0.551, 0.25, 0.9011], ["Mo", "2e", 0.7454, 0.25, 0.5001], ["Mo", "2e", 0.8497, 0.25, 0.8028], ["Mo", "2e", 0.9496, 0.25, 0.0976]], "relaxed_in": "r²SCAN", "starting_structure": "a calculated one from the Alexandria database"}, "ground_state": {"method": "r²SCAN", "program": "dft", "energy_above_hull_meV_per_atom": 6, "magnetic_order": "none"}, "notes_on_the_results": {"notes": ["In 10²¹ V/m², Vzz comes out as −0.24 (asymmetry 0.34) at W1. That isn't given as a value, since it changes much with the k-points.", "By Löwdin's projections, Nb's d orbitals hold 4.27 electrons, and dxy + dx²−y² − (dxz + dyz)/2 − dz² is +0.02, with z along the axis of Vzz. These counts move charge from anions to cations, so they compare only between sites with like neighbours, and to about 0.03 electron. A positive imbalance makes Vzz more positive, but uneven p orbitals, which aren't counted, often outweigh it.", "At W2, W3, Mo1, Mo2, Mo3, Mo4, Mo5 and Mo6, a coarser mesh of k-points may change the gradient by up to a quarter, or by 0.04 × 10²¹ V/m² where it is small.", "Where the asymmetry is near 1, Vzz's sign and axis say little."]}, "run_times": {"this_property": ["r²SCAN single point with electric field gradients, 2 runs (20 atoms): 36 s (280 k-points) and 64 s (576 k-points) on 16 vCPUs (Intel Xeon).", "r²SCAN single point (20 atoms, 280 k-points): 29 s on 16 vCPUs (AMD EPYC).", "Together these used 34 vCPU-minutes."]}}